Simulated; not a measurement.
{"formula": "Ba2SrAg", "space_group": "Cmcm", "property": "Bader charges", "method": {"name": "r²SCAN, with Bader's analysis of the density", "program": "our DFT code", "known_error": "In our tests on over 100 crystals, our DFT code's and VASP's mean charges of an element differed by 0.01 e in the median, and by about 0.3 e at most, in perchlorates, where our DFT code's match a calculation with all the electrons."}, "notes": ["A Bader charge is not an oxidation state: in a salt it's usually smaller, and in an alloy it also counts how the atoms share the space.", "Our own script averages the atoms' charges, and gives any maximum of the density on a bond between two like atoms of a non-metal or metalloid to those atoms.", "The remaining notes are on the crystal's structure and ground state.", "r²SCAN can give a metal moments that are too large, or that the real one lacks, and can choose the wrong order."], "caution": "Some of these results are doubtful; see the notes after them.", "values": {"mean_charges_e": null}, "structure": {"cell": {"a": 4.533, "b": 14.773, "c": 11.418}, "sites": [["Ba", "8f", 0, 0.1386, 0.0705], ["Sr", "4c", 0, 0.4126, 0.25], ["Ag", "4c", 0, 0.7532, 0.25]], "relaxed_in": "r²SCAN", "starting_structure": "a calculated one from the Alexandria database"}, "ground_state": {"method": "r²SCAN", "program": "our DFT code", "energy_above_hull_meV_per_atom": 26, "magnetic_order": "ferromagnetic", "kind_of_order_is_decided_in_this_method": false}, "notes_on_the_results": {"notes": ["A run for this analysis departs from the ground state's: a moment differs by 0.21 μB. So one of the two isn't converged, or they are in different states. For that reason its figures, which follow, don't count as the crystal's values.", "Bader charges, in e, as each element's mean: Ba +0.73, Sr +0.41 and Ag −1.86.", "The atoms' regions have mean volumes, in Å³, of: Ba 44.5, Sr 48.1 and Ag 54.1.", "The remaining notes are on the crystal's structure and ground state.", "Another structure of this formula, one from Alexandria in space group Pnma, lies 12 meV per atom below the crystal.", "The magnetic order is undecided, since no order with opposed spins was tried."]}, "run_times": {"this_property": ["Our DFT code, r²SCAN single point with Bader charges (8 atoms, 288 k-points, spin-polarised): 2.1 min on 16 vCPUs (Intel Xeon)."]}}